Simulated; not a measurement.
{"formula": "ZnTa4S8", "space_group": "F-43m", "property": "relaxed structure and formation energy", "method": {"name": "r²SCAN", "program": "dft", "known_error": "On compounds other than oxides and halides in our tests, it missed measured formation enthalpies by 0.06 eV per atom and volumes by 1.6% on average. Its competing phases and elements may have used any of our builds. Put on one zero, their energies agreed within 0.13 meV per atom in nine of ten, but about one magnetic run in fifty ended in another state."}, "notes": ["A learned potential took the relaxation's first steps, and DFT finished it. No distortion of lower symmetry was looked for, except any that an order of spins or orbitals brings, so the crystal may be unstable against one.", "The values with spin–orbit coupling rest on a further run, with no atom moved. All the others leave it out.", "The hull is built from a list of measured and predicted phases of these elements, in the same method. Most of those were relaxed by a learned potential and then loosely by DFT, which in a few left the potential's cell as it was.", "In our tests the cohesive energies of 22 transition metals missed by 0.4 eV per atom on average, and a compound carries its elements' errors in proportion.", "A label such as S1 counts that element's sites, in the structure's order.", "The formation energy is relative to hcp Zn, bcc Ta and orthorhombic S₈.", "Our list of phases has no other structure of this formula, so none was compared.", "Its two gaps alone don't show whether spin–orbit coupling has inverted the bands."], "caution": "Some of these results are doubtful; see the notes after them.", "structure": {"cell": {"a": 9.991}, "sites": [["Zn", "4a", 0, 0, 0], ["Ta", "16e", 0.3935, 0.3935, 0.3935], ["S", "16e", 0.1344, 0.1344, 0.1344], ["S", "16e", 0.6318, 0.6318, 0.6318]], "relaxed_in": "r²SCAN", "before_relaxation": {"source": "a calculated one from the Alexandria database", "space_group": "F-43m", "cell": {"a": 10.042}, "sites": [["Zn", "4a", 0, 0, 0], ["Ta", "16e", 0.3934, 0.3934, 0.3934], ["S", "16e", 0.1351, 0.1351, 0.1351], ["S", "16e", 0.6319, 0.6319, 0.6319]]}}, "values": {"formation_energy_eV_per_atom": -1.18, "energy_above_hull_meV_per_atom": 16, "cohesive_energy_eV_per_atom": 5.56, "band_gap_eV": 0.28, "gap_is_direct": true, "least_direct_gap_eV": 0.28, "density_g_per_cm3": 6.96, "volume_Å3_per_atom": 19.18, "magnetic_order": "none", "formation_energy_with_spin_orbit_eV_per_atom": -1.175, "band_gap_with_spin_orbit_eV": 0.27, "least_direct_gap_with_spin_orbit_eV": 0.27, "dimensions_of_bonding": 3, "is_polar": false, "nearest_neighbours_Å": {"Zn–S": 2.33, "Ta–S": 2.41}, "neighbours": {"Zn": "4 S at 2.33 Å [ZnS₄ tetrahedron]", "Ta": "6 S (3 at 2.41 and 3 at 2.62 Å) and 3 Ta at 3.01 Å [TaS₆ octahedron, angles 77 to 101°]", "S1": "1 Zn at 2.33 Å and 3 Ta at 2.62 Å", "S2": "3 Ta at 2.41 Å"}, "lowest_mixture_of_other_formulas": [{"formula": "Ta3S5", "space_group": "P1", "share_of_atoms": 0.451, "formation_energy_eV_per_atom": -1.242, "structure_is_by_analogy": true}, {"formula": "Ta27S50", "space_group": "P1", "share_of_atoms": 0.395, "formation_energy_eV_per_atom": -1.228, "structure_is_from": "the Materials Project"}, {"formula": "ZnS", "space_group": "F-43m", "share_of_atoms": 0.154, "formation_energy_eV_per_atom": -0.982, "structure_is_from": "the Materials Project"}], "energy_above_that_mixture_meV_per_atom": 16}, "notes_on_the_results": {"notes": ["With a gap as narrow as this crystal's, r²SCAN can put the wrong valley lowest, as it does in Ge.", "Through its 4 S, Zn shares corners with 12 Ta. Through its 6 S, Ta shares edges with 6 Ta, and corners with 3 Zn.", "No moments survive from a start with parallel spins.", "The band gap is direct, at X. The valence bands are as high at W, to within 0.01 eV.", "In r²SCAN, a gap as narrow as this crystal's is often half the real one, or less."]}, "run_times": {"relaxation_and_ground_state": ["The learned potential PET-MAD, first guess at the structure, which DFT may not use (13 atoms): 15 s on 4 vCPUs (AMD EPYC).", "r²SCAN single point, 5 runs (13 atoms): from 7 s (4×4×4 k-mesh, light settings) to 14 s (4×4×4 k-mesh, spin-polarised) on 4 vCPUs (AMD EPYC), summing to 50 s.", "r²SCAN relaxation (13 atoms, 4×4×4 k-mesh, 5 steps): 12 s on 4 vCPUs (AMD EPYC).", "r²SCAN single point with band energies, 2 runs (13 atoms, 5×5×5 k-mesh): 11 s (bands at 6 k-points) and 17 s (bands at 30 k-points) on 4 vCPUs (AMD EPYC).", "r²SCAN+SOC single point with band energies, 2 runs (13 atoms, 4×4×4 k-mesh): 10 s (bands at 9 k-points) and 11 s (with a search for the band edges over many further k-points) on 16 vCPUs (AMD EPYC).", "Together these used 13 vCPU-minutes."]}}